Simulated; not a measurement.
{"formula": "La3CuSnSe7", "space_group": "P6_3", "property": "Pockels effect", "method": {"name": "r²SCAN perturbation theory for χ⁽²⁾, the Raman tensors and the Born charges, and r²SCAN+rVV10 finite displacements for the vibrations at Γ, in a clamped cell at 0 K and at low optical frequency", "program": "The DFT code, with our own scripts for combining those by Veithen, Gonze and Ghosez's formula", "known_error": "In our tests on ten bulk crystals with gaps over 1.5 eV in r²SCAN, a main entry was typically 16% from the measured one and 0.6 to 1.3 times it, but three or four times off against films of AlN and GaN, and other entries were rougher."}, "notes": ["r is in Voigt's notation, with x along a and z along c. Symmetry gives the entries that aren't listed, and all change sign in the inverted crystal.", "Each largest value is over all polarisations of the light and directions of the field. The field's sense, which isn't given, is the one that makes r positive, and its parts' signs follow that.", "A field E changes the refractive index n by −n³rE/2.", "Where copper's 3d shell is filled, it lies too high in r²SCAN, which tends to make the gap far too narrow, so the electrons' response may be several times too large.", "Where a cation has a lone pair, as Pb, Bi and Sn can, r²SCAN can greatly overstate the polar distortion, as it did in PbTiO₃ and Sn₂P₂S₆.", "The values leave out spin–orbit coupling.", "The remaining notes are on the crystal's structure and ground state.", "r²SCAN+rVV10 puts Cu's and Ag's filled d levels too high, so such a compound's gap is typically 0.6 to 1.1 eV too narrow, and can close."], "values": {"largest_r_pm_per_V": 1.22, "largest_n3r_pm_per_V": 28.1, "largest_n3r_over_the_permittivity_along_the_field_pm_per_V": 1.8, "of_the_largest_r": {"light_polarised": "at θ = 46° from z, at any φ", "field": "at θ = 78° from z and at the light's φ plus 6°", "electrons_part_pm_per_V": 1.08, "ions_part_pm_per_V": 0.14, "clamped_permittivity_along_the_field": 15.7, "vibrations_that_give_most": [{"frequency_cm-1": 122, "part_pm_per_V": 0.57, "kinetic_energy": "81% on Se and 18% on La"}, {"frequency_cm-1": 89, "part_pm_per_V": -0.51, "kinetic_energy": "68% on Se, 15% on Cu and 15% on La"}, {"frequency_cm-1": 131, "part_pm_per_V": 0.35, "kinetic_energy": "64% on Se and 35% on La"}]}, "r_pm_per_V": {"r51": -1.19, "r13": -0.43, "r41": 0.14, "r33": -0.07}, "electrons_parts_pm_per_V": {"r51": -1.09, "r13": -1.06, "r41": 0.0, "r33": 0.83}, "ions_parts_pm_per_V": {"r51": -0.1, "r13": 0.63, "r41": 0.13, "r33": -0.9}, "refractive_indices_for_light_polarised": {"across c": 2.857, "along c": 2.825}}, "structure": {"cell": {"a": 10.719, "c": 6.313}, "sites": [["La", "6c", 0.1372, 0.3561, 0], ["Cu", "2a", 0, 0, 0.4624], ["Sn", "2b", "1/3", "2/3", 0.5804], ["Se", "2b", "1/3", "2/3", 0.1864], ["Se", "6c", 0.0858, 0.5701, 0.7451], ["Se", "6c", 0.099, 0.2532, 0.4751]], "relaxed_in": "r²SCAN+rVV10", "starting_structure": "a calculated one from the Materials Project"}, "ground_state": {"method": "r²SCAN+rVV10", "program": "dft", "energy_above_hull_meV_per_atom": 0, "magnetic_order": "none"}, "notes_on_the_results": {"notes": ["The electrons' response keeps r²SCAN's own gap, which is about 1.6 eV on its k-mesh, though a mesh can miss the band edges. The cell is clamped, as above its acoustic resonances, so the part that a piezoelectric strain adds is left out.", "The product n³r is largest for about the same light and field as r.", "The ratio of n³r to the clamped permittivity along the field is largest for about the same light and field as r."]}, "run_times": {"this_property": ["r²SCAN DFPT Raman tensors and χ⁽²⁾ with their ground state (24 atoms, 36 k-points, 288-point k-mesh for the field's response in a reduced basis): 82 min on 32 vCPUs (AMD EPYC).", "r²SCAN+rVV10 finite-difference Γ-point phonons with their ground state (24 atoms, 45 k-points): 29 min on 16 vCPUs (AMD EPYC).", "r²SCAN DFPT permittivity and Born charges with their ground state (24 atoms, 45 k-points, 288-point k-mesh for the field's response in a reduced basis): 27 min on 16 vCPUs (AMD EPYC).", "Together these used 58 vCPU-hours."]}}